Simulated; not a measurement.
{"formula": "Tl2WCl2F4", "space_group": "C2/m", "property": "magnetic ordering temperature, exchange couplings and magnons", "method": {"name": "r²SCAN+U (U = 3 eV on W) fit to collinear orders' energies, with a classical Monte Carlo", "program": "The DFT code and UppASD 6.0.2", "known_error": "On oxides and fluorides with a U it was mostly too low, and came within a quarter of the measured ordering temperature for 7 of 9 in our first test but only 1 of 11 in a second, where it gave 0.1 to 2 times the measured one, and it was far too high for a ferromagnetic iodide."}, "notes": ["These values belong to the calculated collinear order, which may well not be the real one, and another order would have others.", "The couplings are from the energies of collinear orders, with the relaxed crystal held. 18 runs were made, in cells of up to 36 atoms. The k-meshes have 12 to 36 points.", "The magnons are from linear spin-wave theory without anisotropy.", "The Curie–Weiss temperature is much rougher than an ordering temperature, and can have the wrong sign where couplings compete.", "A coupling's neighbours are the number of such pairs that an atom of its first site has, on average.", "With the same couplings, quantum spins S would have mean-field and Curie–Weiss temperatures (S + 1)/S times as large as these classical ones.", "With a U the couplings and magnons may still be too strong. Classical spins order too low, which can hide that in the temperature.", "The values leave out spin–orbit coupling.", "The remaining notes are on the crystal's structure and ground state.", "The gap in r²SCAN+U may be too narrow, but a U on Mo or W can also open a gap in a crystal that is really a metal.", "The magnetic orders were compared without spin–orbit coupling, which is strong on W, and can change which is lowest.", "r²SCAN+U can choose the wrong magnetic order, or give one to a crystal that really has none."], "caution": "The crystal's structure or ground state is in some doubt; see the notes after the results.", "structure": {"cell": {"a": 11.736, "b": 6.206, "c": 5.237, "beta": 94.13}, "sites": [["Tl", "4i", 0.3548, 0, 0.3389], ["W", "2a", 0, 0, 0], ["Cl", "4i", 0.1866, 0, 0.8192], ["F", "8j", 0.0534, 0.2263, 0.238]], "relaxed_in": "r²SCAN+U (U = 3 eV on W)", "starting_structure": "a calculated one from the Alexandria database"}, "values": {"neel_temperature_K": 1.2, "mean_field_temperature_K": 1.7, "curie_weiss_temperature_K": -1.0, "model_keeps_the_order": true, "magnon_bandwidth_meV": 0.51, "fastest_magnon_speed_km_per_s": 0.34, "slowest_magnon_speed_km_per_s": 0.1, "mean_spins_with_what_they_induce_μB": {"W": 2.0}, "chief_couplings": [{"pair": "W–W", "distance_Å": 5.24, "neighbours": 2, "spins": "parallel", "J_meV": 0.03}, {"pair": "W–W", "distance_Å": 6.21, "neighbours": 2, "spins": "parallel", "J_meV": 0.01}, {"pair": "W–W", "distance_Å": 6.64, "neighbours": 4, "spins": "opposed", "J_meV": -0.09}, {"pair": "W–W", "distance_Å": 8.12, "neighbours": 4, "spins": "parallel", "J_meV": 0.0}, {"pair": "W–W", "distance_Å": 8.19, "neighbours": 4, "spins": "opposed", "J_meV": 0.01}, {"pair": "W–W", "distance_Å": 8.71, "neighbours": 4, "spins": "opposed", "J_meV": -0.02}]}, "ground_state": {"method": "r²SCAN+U", "program": "dft", "energy_above_hull_meV_per_atom": 0, "magnetic_order": "antiferromagnetic", "kind_of_order_is_decided_in_this_method": false}, "notes_on_the_results": {"notes": ["They are fitted to E = −Σ J e·e over pairs of unit vectors, so a positive J favours parallel spins. There are 6 couplings, out to 8.7 Å, which take in those of longer bonds. The fit misses the energies by 0.01 meV per spin, where those energies span 0.42 meV per spin.", "All of one atom's couplings add up to: W +0.45 meV. In such a sum each counts as positive where it favours this order. In the model, parallel spins lie 0.36 meV per spin above this order, with the structure held.", "In the model this order is stable against every small turn, so no spiral, canting or other order lies lower.", "The remaining notes are on the crystal's structure and ground state.", "The lowest calculated mixture of competing phases rests on the fitted energy of W, with which that metal's compounds are usually off by 0.1 eV for each of its atoms, and seldom by over 0.3. Alloys and other metal-rich compounds of W are left out in r²SCAN+U, and one of them might lower the mixture.", "The magnetic order is undecided, since the lowest states are too close to rank with confidence.", "The gap depends on the order: in r²SCAN+U and on the same k-points, another state, with a net moment of 2.0 μB per formula unit, has a gap that is 0.10 eV narrower."]}, "run_times": {"this_property": ["r²SCAN+U single point, 6 runs (18 atoms, 24 k-points, spin-polarised): 19 to 33 s each on 4 vCPUs (Intel Xeon), summing to 2.6 min.", "r²SCAN+U single point, 12 runs (spin-polarised): from 10 s (18 atoms, 36 k-points) to 27 s (36 atoms, 18 k-points) on 16 vCPUs (Intel Xeon), summing to 3.9 min.", "UppASD, classical Heisenberg Monte Carlo temperature scan with the model's ground state and spin waves (2 spins and 20 couplings per cell, supercells of some thousands of spins): 23 s on 16 vCPUs (AMD EPYC).", "Together these used 78 vCPU-minutes."]}}